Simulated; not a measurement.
{"step": "Mo(CH2CHCH2)Cp(CO)2* + O* → Mo(cyclo[CCHCHCHCH])(CH2CHCH2)(CO)2* + OH*", "abbreviations": {"Cp": "cyclopentadienyl, C5H5"}, "face": "Mo(110)", "about": "Part of a network of reactions for the thermal atomic layer deposition of Mo on itself. The slab was cut from the crystal at rev-vdW-DF2's lattice (a = 3.149 Å), and is 6.7 Å thick, with its lowest 50% of atoms held. In rev-vdW-DF2's tests of this slab with Cl, CO and an adatom, a finer k-mesh than the energies' moved an energy of adsorption by up to 0.03 eV (1.5%), a wider cell (where the site was the same) by 0.02 eV (0.8%), and more held layers by 0.02 eV (0.9%), where the percentages are of those energies' mean size. ", "method": "Plane-wave PAW DFT in our DFT code. rev-vdW-DF2 made the structures and vibrations, from starts that learned potentials proposed, and r²SCAN+rVV10, optB88-vdW and RPBE are single points on those structures. optB88-vdW is close kin to rev-vdW-DF2, so their agreement shows little, and RPBE has no dispersion, so it binds large fragments too weakly. A star marks what is adsorbed. Each fragment is alone in its cell on a clean face, where a film that grows is crowded and rough. Energies are electronic, with no zero-point energy unless they say so. The slab is Mo100, with its lowest 50 atoms held, in a cell of 1.75 nm² by 25 Å, with a dipole correction. Its k-mesh is 2×2 shifted for structures and 3×3 for energies, which are extrapolated from a Gaussian smearing of 0.2 eV. Each energy had a search for lower electronic states. rev-vdW-DF2's also tested for a magnet, and the other methods have spin only where it found one. Wavenumbers are with the slab held still, so by the reduced mass the stretch of a bond to one of its atoms is too low, by up to about half where that atom is much the lighter. Reactants and products are each at their lowest found, and apart, from runs that aren't among those timed here. For a metal complex that any cycle doses, a whole silane, H2, O2, O3 and N2O, that is only among the forms in which it lands from the gas. Atoms count as bonded within 1.22 times the sum of their covalent radii plus 0.1 Å, and hollows of different stacking aren't told apart.", "search": "The learned potential PET-MAD began 18 scans and 40 guesses with the bonds half made, and refined the lowest, which it also tried at 24 other places. Another learned potential climbed from 32 copies of the lowest tops. DFT tried 2 of the lowest paths, and a lower one may exist. Moves between sites and conformers are taken to be faster than the step. One calculator jumped between all these structures, which is the likely cause of any warning on its trajectory's energy.", "known_errors": ["Against 15 barriers of small molecules on Ru, Rh, Ir and NiAl, derived from measurements (three are those of functionals that match molecular beams, one of them RPBE), the mean absolute error was 0.41 eV (46% of the mean size) in rev-vdW-DF2, 0.50 (55%) in r²SCAN+rVV10, 0.35 (39%) in optB88-vdW and 0.16 (18%) in RPBE. On average rev-vdW-DF2 put the 7 from the gas 0.56 eV (77%) too low, the 5 splittings on the surface 0.29 eV (31%) too low and the 3 recombinations 0.28 eV (22%) too high. In rev-vdW-DF2, 29 differences between them of over 0.2 eV (0.87 on average) were 58% off, and 86% had the right sign. So rev-vdW-DF2 missed our pass mark (0.2 eV and 25%, with differences under 50% off and 85% right in sign). RPBE met it. Trends between faces are barely tested. No measured case had a halogen, a precursor or a large ligand, or was on Mo or a silicide.", "In all 26 whole reactions that were checked against tabulated enthalpies (of metal halides, carbonyls and RuO₄), all four methods put the way from the gaseous precursor to the film too far uphill, by a mean 1.6 to 1.9 eV a molecule (47% to 57% of the mean size). Their spread doesn't show this error, and how it's shared among the steps is unknown.", "A random 162 steps were searched again on PET-MAD alone, about three times as hard and from another seed. In rev-vdW-DF2 its top was over 0.1 eV lower (about 14% of a typical barrier) in 24, and that much higher in 11. Only 10 of the lower ones were converged saddles that lead to the products, and those were at most 0.5 eV lower.", "As a test of the program alone, VASP made r²SCAN+rVV10 single points on the same structures for 1099 steps of smaller fragments without spin. Its barriers differed from our DFT code's by a mean 0.004 eV (0.6% of their mean size), and by at most 0.03."], "outcome": "The top is a saddle that was converged on DFT's forces, with a negative curvature along its mode. DFT relaxations from its two sides gave the structures before and after it. Those could stop at 0.05 eV/Å, so either may be a shelf and no true minimum.", "top_above_the_reactants_eV": {"rev-vdW-DF2": 1.62, "r²SCAN+rVV10": 1.75, "optB88-vdW": 1.7, "RPBE": 1.94, "range": "0.32 eV, 18% of their mean size (0.13 eV without RPBE)"}, "reaction_energy_eV": {"rev-vdW-DF2": 0.43, "r²SCAN+rVV10": 0.43, "optB88-vdW": 0.42, "RPBE": 0.5, "range": "0.08 eV, 18% of their mean size (0.01 eV without RPBE)", "signs": "agree"}, "rates": {"about": "By transition-state theory, at kT/h over the highest in free energy of the top and the two sides, with no tunnelling, diffusion or count of equivalent paths. Where two fragments meet, a constant is per site, and is to be multiplied by both coverages. The adsorbate's atoms vibrate harmonically on a rigid slab, with imaginary modes and those under 50 cm⁻¹ raised to that, which understates the entropy of what is loosely bound.", "°C": [200, 300, 400], "forward": {"rev-vdW-DF2_zero_point_change_to_the_top_eV": -0.15, "rev-vdW-DF2_prefactor_over_the_top_at_300_°C_per_s": "1.8e+12", "log10_rate_constant_per_s": {"rev-vdW-DF2": [-3.5, -0.7, 1.3], "r²SCAN+rVV10": [-4.9, -1.9, 0.3], "optB88-vdW": [-4.4, -1.4, 0.6], "RPBE": [-6.8, -3.5, -1.1], "range": [3.3, 2.8, 2.4], "range_without_RPBE": [1.4, 1.2, 1.0]}}, "backward": {"rev-vdW-DF2_zero_point_change_to_the_top_eV": -0.12, "rev-vdW-DF2_prefactor_over_the_top_at_300_°C_per_s": "2.3e+11", "log10_rate_constant_per_s": {"rev-vdW-DF2": [0.0, 2.0, 3.3], "r²SCAN+rVV10": [-1.4, 0.8, 2.3], "optB88-vdW": [-1.0, 1.1, 2.6], "RPBE": [-2.6, -0.2, 1.5], "range": [2.6, 2.2, 1.8], "range_without_RPBE": [1.4, 1.2, 1.0]}}}, "in_rev-vdW-DF2": {"apart": {"Mo(CH2CHCH2)Cp(CO)2*": "Mo to 4 Mo; C to 3 Mo (×3); H to 1 Mo; C to 1 Mo; C to 2 Mo; O to 1 Mo; O to 2 Mo", "O*": "O to 3 Mo", "Mo(cyclo[CCHCHCHCH])(CH2CHCH2)(CO)2*": "Mo to 4 Mo; C to 1 Mo; C to 2 Mo (×4); C to 3 Mo (×2); O to 2 Mo (×2)", "OH*": "O to 3 Mo"}, "along_the_path": {"before": {"eV_against_the_top_on_the_structures_mesh": -1.45, "parting_C12–H13_Å": 1.09, "forming_H13–O24_Å": 3.25, "bonded": "Mo to 4 Mo; C to 2 Mo (×3); H to 1 Mo; C to 3 Mo (×2); O to 1 Mo (×2); O to 3 Mo"}, "top": {"eV_against_the_top_on_the_structures_mesh": 0.0, "parting_C12–H13_Å": 1.48, "forming_H13–O24_Å": 1.2, "bonded": "Mo to 4 Mo; C to 2 Mo (×3); H to 1 Mo (×2); C to 1 Mo; C to 3 Mo (×2); O to 1 Mo (×2); O to 3 Mo"}, "after": {"eV_against_the_top_on_the_structures_mesh": -0.52, "parting_C12–H13_Å": 2.71, "forming_H13–O24_Å": 0.97, "bonded": "Mo to 4 Mo; C to 2 Mo (×3); H to 1 Mo; C to 1 Mo; C to 3 Mo (×2); O to 1 Mo (×2); O to 3 Mo"}}, "at_the_top": {"bonds_to_the_slab_Å": {"Mo1–Mo(s)": [2.55, 2.85, 2.88, 3.23], "C2–Mo(s)": [2.23, 2.51], "C5–Mo(s)": [2.44, 2.47], "C7–Mo(s)": [2.29, 2.35], "H8–Mo(s)": [2.09], "C12–Mo(s)": [2.43], "H13–Mo(s)": [2.05], "C20–Mo(s)": [2.15, 2.16, 2.27], "O21–Mo(s)": [2.08], "C22–Mo(s)": [2.09, 2.23, 2.31], "O23–Mo(s)": [2.08], "O24–Mo(s)": [2.09, 2.1, 2.28]}, "own_bonds_Å": {"Mo1–C5": 2.6, "C2–C5": 1.5, "Mo1–H6": 2.09, "C5–C7": 1.47, "Mo1–C10": 2.34, "Mo1–C12": 2.36, "C10–C12": 1.45, "Mo1–C14": 2.31, "C12–C14": 1.45, "Mo1–C16": 2.3, "C14–C16": 1.43, "Mo1–C18": 2.33, "C10–C18": 1.42, "C16–C18": 1.43, "Mo1–C20": 2.25, "C20–O21": 1.33, "Mo1–C22": 2.28, "C22–O23": 1.32, "H13–O24": 1.2}, "bader_charge_e": -3.77, "bader_charges_e": {"Mo1": 0.98, "C2": -0.34, "C5": -0.26, "C7": -0.37, "C10": -0.12, "C12": -0.45, "C14": -0.14, "C16": -0.14, "C18": -0.13, "C20": -0.21, "O21": -1.05, "C22": -0.14, "O23": -1.06, "O24": -1.14}, "work_function_eV": {"clean": 4.84, "with_it": 4.24}, "d_band_centre_of_the_bonded_atoms_when_clean_eV": -0.2, "largest_move_of_a_slab_atom_Å": 0.26, "wavenumbers_cm-1": "1275i 81 111 146 167 168 176 183 189 218 226 291 300 306 314 318 338 340 342 350 359 388 399 412 439 456 469 488 504 507 570 597 637 684 782 808 819 827 837 855 913 943 983 998 1009 1013 1038 1049 1064 1068 1092 1104 1126 1155 1169 1215 1266 1318 1342 1366 1382 1385 1436 2524 2540 2660 3008 3015 3049 3127 3137 3146", "structure_Å": "Mo1 0.00 0.00 2.13; C2 -1.95 3.04 2.07; H3 -2.00 4.16 2.20; H4 -2.65 2.58 2.79; C5 -0.54 2.54 2.17; H6 -0.39 1.83 3.05; C7 0.58 3.45 1.92; H8 0.28 4.54 2.00; H9 1.48 3.32 2.53; C10 -1.07 -1.74 3.25; H11 -2.14 -1.89 3.16; C12 -0.07 -2.34 2.39; H13 -0.82 -3.55 1.98; C14 1.18 -1.82 2.90; H15 2.18 -2.09 2.53; C16 0.95 -0.94 4.00; H17 1.72 -0.41 4.56; C18 -0.46 -0.90 4.22; H19 -0.98 -0.34 5.00; C20 1.99 0.85 1.51; O21 3.02 1.38 2.17; C22 -2.18 0.23 1.53; O23 -3.25 -0.26 2.13; O24 -1.61 -4.24 1.38; Mo(s) -1.85 1.82 0.21; Mo(s) -0.93 -0.83 -0.09; Mo(s) 0.74 1.98 0.17; Mo(s) 1.82 -0.74 0.06; Mo(s) -2.78 4.37 0.11; Mo(s) -0.03 4.54 -0.07; Mo(s) 0.04 -3.26 0.14; Mo(s) 3.58 1.79 0.21; Mo(s) -3.64 -0.73 0.14; Mo(s) -1.80 -5.88 0.08; Mo(s) -2.84 -3.28 -0.01"}}, "notes": ["Whatever has over nine atoms other than H is in a wider cell than the rest. Each energy is taken against its own cell's clean slab."], "doubts": ["Some of these results are doubtful; see the notes after them."], "notes_on_the_results": {"doubts": ["Mo(cyclo[CCHCHCHCH])(CH2CHCH2)(CO)2* has a ring that lies on the slab, and holds its Mo by only one carbon, so it's well on the way to splitting."]}, "run_times": ["a search for a fragment's poses with the learned potential PET-MAD (123 atoms): 1,533 s on 16 vCPUs (AMD EPYC).", "a search for a step's saddles with the learned potential PET-MAD (124 atoms): 1,281 s on 16 vCPUs (AMD EPYC).", "rev-vdW-DF2 search for a saddle and its ends in our DFT code, with the learned potential PET-MAD choosing the steps (124 atoms): 2,429 s on 16 vCPUs (AMD EPYC).", "rev-vdW-DF2 relaxation of a slab in our DFT code (100 atoms): 112 s on 16 vCPUs (AMD EPYC).", "rev-vdW-DF2 single point on a slab in our DFT code, with a search for lower electronic states, 3 runs (100 to 124 atoms): 64 to 1,397 s each on 16 vCPUs (AMD EPYC, Intel Xeon).", "r²SCAN+rVV10 single point on a slab in our DFT code, with a search for lower electronic states, 2 runs (100 to 124 atoms): 253 to 463 s each on 16 vCPUs (AMD EPYC).", "optB88-vdW single point on a slab in our DFT code, with a search for lower electronic states, 2 runs (100 to 124 atoms): 78 to 211 s each on 16 vCPUs (AMD EPYC).", "RPBE single point on a slab in our DFT code, with a search for lower electronic states, 2 runs (100 to 124 atoms): 63 to 196 s each on 16 vCPUs (AMD EPYC).", "searches for saddles and their ends with a learned potential, and not DFT (124 atoms): 19 s on one shared H100.", "rev-vdW-DF2 force constants of an adsorbate by finite differences in our DFT code, 4 runs (124 atoms): 1,923 to 2,073 s each on 16 vCPUs (AMD EPYC)."]}